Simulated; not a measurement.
{"subject": "A step of wet etching: the Al–As bond of Al(OH)₂(H₂O)–AsH₂, attacked in water by H₃PO₄, with 3 further water molecules", "context": "The cluster is a free molecule that stands for one site of AlAs, with no lattice to hold it. A metal starts with at most four neighbours here, fewer than it has in many solids, and so may react far more easily than its film. Its levels include its uptake of water, which is taken to be fast, so they aren't like for like with a nonmetal's. It can take up only the case's own few waters, which it shares with any second metal, so it may still have too few. The etchant is met in hot phosphoric acid. Clusters and etchants are crossed systematically, so this needn't be a workable etch, and one step's rate isn't a film's etch rate.", "cluster_smiles": "[OH][Al:1]([OH])(<-[OH2])[AsH2:2]", "etchant_smiles": "[OH:3]P(O)(O)=O", "numbered_atoms": "1 is the centre, 2 leaves it, and 3 or an atom like it attacks. Protons on N, O, S and halogens are free to move, so the names are of the starting forms.", "total_charge": 0, "method": {"search": "A learned potential (OrbMol-v2), with a correction for the solvent that we fitted to DFT, searched at random for the complexes, intermediates and saddles, with protons passing directly or by way of the other molecules. It kept only paths on which the named etchant breaks the named bond, though a water may bind the centre too, and which leave the cluster's other bonds whole. So an attack by another of the molecules, on another bond or on a capping group may be faster. Most of that search ran on a quicker network that we taught to copy the potential, which then refined the lowest. A second search tried more of the waters on each metal, and other ways of sharing them and their protons, at the minima and saddles of the likelier paths, and a third did so again at those that then seemed to decide the barrier. DFT converged those that seemed clearly lower, and ωB97M-V chose among them. B3LYP-D4 binds each of a metal's ligands about 10 kJ/mol more weakly than ωB97M-V. That, and its liking for H₃O⁺, were then allowed for in choosing those forms, the paths and the side wells. All structures are closed shells, so no path by way of radicals, or of the solid's own electrons and holes, was searched.", "structures_and_vibrations": "B3LYP-D4 in PySCF, in a C-PCM continuum of water with SMD's radii (but at least 2 Å for metals), then converged the lowest candidates, followed each saddle downhill to both its ends by relaxations in short steps, and gave the vibrations, by differences of its forces. Its basis is def2-SVP on H to F, and def2-TZVP on heavier atoms without the main groups' f functions, with diffuse functions on N, chalcogens and halogens. Every structure, vibration and energy here is from DFT or beyond. ", "energies": "Final energies are single points by PySCF, in the def2-TZVPD basis with density fitting, in SMD's continuum of water at 25 °C, with SMD18's radii for Br and I and at least 2 Å for each metal. Elements past Kr have def2's scalar-relativistic core potentials, and there is no other relativity, no spin–orbit coupling and no counterpoise correction. The second continuum is C-PCM, with 1.2 times the van der Waals radii (1.32 Å for H, and at least 2.4 Å for metals) and no surface tensions. The values in a vacuum are on the same structures. There most ions with two or more negative charges don't bind their last electrons, which only the basis holds in. CCSD(T) is a composite estimate of its basis limit in a vacuum, with ωB97M-V's solvation energy added: Hartree–Fock in quadruple zeta, MP2's correlation extrapolated from triple and quadruple zeta (both by PySCF), and Psi4's DLPNO-CCSD(T) less its local MP2 in triple zeta, with its normal cut-offs, but for a tight one on pairs and looser ones on triples. The bases are jun-cc-pV(n+d)Z for H, B to F and Al to Cl, cc-pwCVnZ for the d block, and aug-cc-pwCVnZ less its highest diffuse shell for the heavier p block, with core potentials from Cu on. The d block's outer cores and the heavier p block's d shells are correlated, and other cores are frozen. On 14 small reactions of ours, the local approximation was 0.014 eV (0.6% of their mean size) from canonical CCSD(T) on average, and at most 0.04 eV (3%), and bound every complex a little too weakly.", "charges_and_bond_orders": "Charges, Wiberg's bond orders (both in intrinsic atomic orbitals) and frontier levels are ωB97M-V's in SMD. Atoms are numbered by their lines in that point's own structure, and angles are in degrees.", "free_energies": "A free energy adds to each method's energy the zero-point and thermal terms of a rigid rotor and harmonic oscillator, with Grimme's free-rotor entropy for soft modes, at 1 mol/L. Each state is the lowest arrangement that was found for it, with no symmetry number or entropy of conformers, so values are for one bond. Changes of conformer and of hydrogen bonds, the moves of protons away from an intermediate's centre or within the reactants' and products' complexes, and a metal's uptake of water are all taken to be fast.", "barriers_and_rates": "The barrier is the largest rise in free energy along the path, from the separate reactants, their complex, or any intermediate that is reached before that rise's top. B3LYP-D4, with estimated thermal terms, judges which minima off the path are so reached. But where such a minimum seemed deep enough to raise the barrier, and its way in lay within about 30 kJ/mol of that top, ωB97M-V at 25 °C settles it for all methods. Every method's barrier is along the path that is lowest by ωB97M-V, which needn't be its own lowest. Rates are Eyring's, with no tunnelling or recrossing. The continuum is that of pure water at 25 °C at every temperature, which is a rough stand-in for a hot or concentrated bath, and its own entropy is counted in the energy. Bringing molecules together costs a gas's entropy here, so a barrier from the separate reactants probably grows too fast with temperature, by roughly 15 kJ/mol in 100 K, and these rates give no reliable activation energy."}, "known_errors": "These calculations missed their check against measurements, in every method. On 31 measured rates of molecules in water, ωB97M-V's barriers are 13 kJ/mol (17%) off on average, which is over a hundredfold in rate. It orders 49 of 53 clearly different pairs of molecules' rates rightly, but its differences are about as far off as the measured ones are large. Against 19 etch rates of Si, Ge and their compounds, each taken as one site's barrier, it's 27 kJ/mol (30%) off, and orders only 16 of 21 clear pairs rightly, so it doesn't predict selectivities. Its 22 activation energies are 30 kJ/mol (51%) too low on average. No molecule tested an oxidation, fluoride's attack on Si, or any bond of Si or Ge but Si–O, and nothing tested HfO₂, ZrO₂, a low-k film or any III–V compound but AlN. For metals, ωB97M-V's barriers are 15 kJ/mol (29%) too low on average for eight exchanges on dissolved Al and Ga. Against nine etch rates of metals' oxides they are 44 (54%) too low, and order only 8 of 14 clear pairs rightly. In our own tests, three new searches in place of the one, with an earlier and less thorough way of following them up, moved 102 barriers by 4 kJ/mol (6%) on average, 13 of them by over 10, and by at most 26. Converging and vibrating the structures again in a triple-zeta basis on every atom moved 21 smaller cases' barriers by 1.2 kJ/mol (1.4%) on average, and by at most 4. The forces leave out the grid's response. Adding it, on a finer grid, moved 34 structures' free energies by 0.3 kJ/mol on average (0.4% of a typical barrier), and by at most 3.", "separate_reactants": {"about": "The zero of every level is the cluster alone at 1 mol/L, and the etchant together with its waters at 1 mol/L, each in the continuum. Its metal has taken up no more water there, so the other levels include any that it then binds.", "cluster": {"centre": "Al2", "centre's_charge": 1.34, "centre's_neighbours": [{"atoms": "Al2–As5", "group": "AsH₂, which leaves", "length_ang": 2.455, "bond_order": 0.82, "charge": -0.32}, {"atoms": "Al2–O1", "group": "OH", "length_ang": 1.747, "bond_order": 0.64, "charge": -1.0, "hydrogen_bonds_accepted": 0, "angle_from_the_leaving_atom": 115}, {"atoms": "Al2–O3", "group": "OH", "length_ang": 1.746, "bond_order": 0.65, "charge": -0.99, "hydrogen_bonds_accepted": 0, "angle_from_the_leaving_atom": 116}, {"atoms": "Al2–O4", "group": "OH₂", "length_ang": 1.915, "bond_order": 0.35, "charge": -0.7, "hydrogen_bonds_accepted": 0, "angle_from_the_leaving_atom": 111}], "highest_filled_eV": -8.456, "lowest_empty_eV": 0.601}, "etchant_with_its_waters": {"molecules": "H₃PO₄ + 3 H₂O", "highest_filled_eV": -11.023, "imaginary_modes_counted_as_real_per_cm": ["14i"]}}, "mechanism": "binding first: the metal takes a new group, beside its waters or in place of one, and the bond breaks afterwards", "lowest_path_found": [{"point": "the reactants' complex", "molecules": "AlAsH₉O₄⁺ + H₂PO₄⁻ + 2 H₂O", "free_energy_at_25_C_kJ_per_mol": {"ωB97M-V": -18.3, "PBE0-D3(BJ)": -23.9, "r²SCAN-D4": -30.2, "LC-ωPBE-D3(BJ)": -20.4, "ωB97M-V in C-PCM": -17.5}, "energy_without_thermal_terms_by_ωB97M-V_kJ_per_mol": -99.5, "centre": "Al2", "centre's_charge": 1.29, "centre's_neighbours": [{"atoms": "Al2–As5", "group": "AsH₂, which leaves", "length_ang": 2.468, "bond_order": 0.84, "charge": -0.29}, {"atoms": "Al2–O1", "group": "OH₂", "length_ang": 1.947, "bond_order": 0.36, "charge": -0.72, "hydrogen_bonds_accepted": 0, "angle_from_the_leaving_atom": 93}, {"atoms": "Al2–O3", "group": "OH", "length_ang": 1.779, "bond_order": 0.57, "charge": -0.91, "hydrogen_bonds_accepted": 1, "angle_from_the_leaving_atom": 126}, {"atoms": "Al2–O4", "group": "OH₂", "length_ang": 1.861, "bond_order": 0.43, "charge": -0.75, "hydrogen_bonds_accepted": 0, "angle_from_the_leaving_atom": 121}, {"atoms": "Al2–O13", "group": "OH₂", "length_ang": 2.034, "bond_order": 0.31, "charge": -0.69, "hydrogen_bonds_accepted": 0, "angle_from_the_leaving_atom": 90}]}, {"point": "saddle 1", "what": "Between the two ends of its descents, Al2–O8 forms.", "unstable_mode_per_cm": "72i", "that_mode_mostly_changes": ["Al2–O8"], "free_energy_at_25_C_kJ_per_mol": {"ωB97M-V": 10.5, "PBE0-D3(BJ)": 5.6, "r²SCAN-D4": 4.5, "LC-ωPBE-D3(BJ)": 7.9, "ωB97M-V in C-PCM": 16.6}, "energy_without_thermal_terms_by_ωB97M-V_kJ_per_mol": -53.7, "centre": "Al2", "centre's_charge": 1.29, "centre's_neighbours": [{"atoms": "Al2–As5", "group": "AsH₂, which leaves", "length_ang": 2.438, "bond_order": 0.88, "charge": -0.27}, {"atoms": "Al2–O1", "group": "OH₂", "length_ang": 1.872, "bond_order": 0.42, "charge": -0.74, "hydrogen_bonds_accepted": 0, "angle_from_the_leaving_atom": 105}, {"atoms": "Al2–O3", "group": "OH", "length_ang": 1.763, "bond_order": 0.6, "charge": -0.92, "hydrogen_bonds_accepted": 1, "angle_from_the_leaving_atom": 123}, {"atoms": "Al2–O4", "group": "OH₂", "length_ang": 1.848, "bond_order": 0.44, "charge": -0.76, "hydrogen_bonds_accepted": 0, "angle_from_the_leaving_atom": 116}, {"atoms": "Al2–O8", "group": "OH(P)", "length_ang": 2.674, "bond_order": 0.13, "charge": -0.86, "hydrogen_bonds_accepted": 0, "angle_from_the_leaving_atom": 82}]}, {"point": "intermediate 1", "what": "an intermediate with the bond whole, and a new group other than water on the metal", "molecules": "AlAsH₁₁PO₈ + 2 H₂O", "free_energy_at_25_C_kJ_per_mol": {"ωB97M-V": 4.7, "PBE0-D3(BJ)": 6.9, "r²SCAN-D4": -3.3, "LC-ωPBE-D3(BJ)": 2.1, "ωB97M-V in C-PCM": 15.4}, "energy_without_thermal_terms_by_ωB97M-V_kJ_per_mol": -84.0, "centre": "Al2", "centre's_charge": 1.25, "centre's_neighbours": [{"atoms": "Al2–As5", "group": "AsH₂, which leaves", "length_ang": 2.514, "bond_order": 0.77, "charge": -0.33}, {"atoms": "Al2–O1", "group": "OH₂", "length_ang": 1.958, "bond_order": 0.36, "charge": -0.72, "hydrogen_bonds_accepted": 0, "angle_from_the_leaving_atom": 93}, {"atoms": "Al2–O4", "group": "OH₂", "length_ang": 1.958, "bond_order": 0.36, "charge": -0.72, "hydrogen_bonds_accepted": 0, "angle_from_the_leaving_atom": 97}, {"atoms": "Al2–O10", "group": "OH(P)", "length_ang": 1.96, "bond_order": 0.35, "charge": -0.83, "hydrogen_bonds_accepted": 0, "angle_from_the_leaving_atom": 179}, {"atoms": "Al2–O12", "group": "OH₂", "length_ang": 1.968, "bond_order": 0.35, "charge": -0.7, "hydrogen_bonds_accepted": 0, "angle_from_the_leaving_atom": 92}, {"atoms": "Al2–O13", "group": "OH₂", "length_ang": 1.945, "bond_order": 0.36, "charge": -0.72, "hydrogen_bonds_accepted": 0, "angle_from_the_leaving_atom": 96}]}, {"point": "saddle 2", "what": "Between the two ends of its descents, H22 moves from O10 to O12 and H24 moves from O12 to O11.", "unstable_mode_per_cm": "766i", "that_mode_mostly_changes": ["O12–H22", "O10–H22"], "free_energy_at_25_C_kJ_per_mol": {"ωB97M-V": 9.5, "PBE0-D3(BJ)": 4.9, "r²SCAN-D4": -6.8, "LC-ωPBE-D3(BJ)": 2.8, "ωB97M-V in C-PCM": 5.8}, "energy_without_thermal_terms_by_ωB97M-V_kJ_per_mol": -65.7, "centre": "Al2", "centre's_charge": 1.26, "centre's_neighbours": [{"atoms": "Al2–As5", "group": "AsH₂, which leaves", "length_ang": 2.553, "bond_order": 0.71, "charge": -0.37}, {"atoms": "Al2–O1", "group": "OH₂", "length_ang": 2.011, "bond_order": 0.32, "charge": -0.69, "hydrogen_bonds_accepted": 0, "angle_from_the_leaving_atom": 94}, {"atoms": "Al2–O3", "group": "OH₂", "length_ang": 1.956, "bond_order": 0.36, "charge": -0.72, "hydrogen_bonds_accepted": 0, "angle_from_the_leaving_atom": 177}, {"atoms": "Al2–O4", "group": "OH₂", "length_ang": 1.974, "bond_order": 0.35, "charge": -0.73, "hydrogen_bonds_accepted": 0, "angle_from_the_leaving_atom": 94}, {"atoms": "Al2–O10", "group": "OH(P)", "length_ang": 1.998, "bond_order": 0.34, "charge": -0.89, "hydrogen_bonds_accepted": 0, "angle_from_the_leaving_atom": 91}, {"atoms": "Al2–O11", "group": "OH", "length_ang": 1.837, "bond_order": 0.5, "charge": -0.92, "hydrogen_bonds_accepted": 1, "angle_from_the_leaving_atom": 92}], "other_changing_bonds": [{"atoms": "O10–H22", "length_ang": 1.185, "bond_order": 0.43}, {"atoms": "O11–H24", "length_ang": 1.507, "bond_order": 0.2}, {"atoms": "O12–H22", "length_ang": 1.235, "bond_order": 0.39}, {"atoms": "O12–H24", "length_ang": 1.041, "bond_order": 0.63}]}, {"point": "intermediate 2", "what": "an intermediate with the bond whole, and a new group other than water on the metal", "molecules": "AlAsH₁₁PO₈ + 2 H₂O", "free_energy_at_25_C_kJ_per_mol": {"ωB97M-V": -50.8, "PBE0-D3(BJ)": -48.4, "r²SCAN-D4": -56.5, "LC-ωPBE-D3(BJ)": -52.9, "ωB97M-V in C-PCM": -50.2}, "energy_without_thermal_terms_by_ωB97M-V_kJ_per_mol": -132.7, "centre": "Al2", "centre's_charge": 1.25, "centre's_neighbours": [{"atoms": "Al2–As5", "group": "AsH₂, which leaves", "length_ang": 2.553, "bond_order": 0.72, "charge": -0.36}, {"atoms": "Al2–O1", "group": "OH₂", "length_ang": 1.951, "bond_order": 0.36, "charge": -0.72, "hydrogen_bonds_accepted": 0, "angle_from_the_leaving_atom": 90}, {"atoms": "Al2–O4", "group": "OH₂", "length_ang": 1.982, "bond_order": 0.35, "charge": -0.72, "hydrogen_bonds_accepted": 0, "angle_from_the_leaving_atom": 93}, {"atoms": "Al2–O6", "group": "O(P)", "length_ang": 1.83, "bond_order": 0.48, "charge": -1.02, "hydrogen_bonds_accepted": 0, "angle_from_the_leaving_atom": 176}, {"atoms": "Al2–O11", "group": "OH₂", "length_ang": 1.998, "bond_order": 0.32, "charge": -0.69, "hydrogen_bonds_accepted": 0, "angle_from_the_leaving_atom": 91}, {"atoms": "Al2–O13", "group": "OH₂", "length_ang": 1.971, "bond_order": 0.35, "charge": -0.72, "hydrogen_bonds_accepted": 0, "angle_from_the_leaving_atom": 92}], "imaginary_modes_counted_as_real_per_cm": ["10i"]}, {"point": "saddle 3", "what": "Between the two ends of its descents, H25 moves from O12 to As5.", "unstable_mode_per_cm": "1166i", "that_mode_mostly_changes": ["O12–H25", "As5–H25"], "free_energy_at_25_C_kJ_per_mol": {"ωB97M-V": 5.3, "PBE0-D3(BJ)": -9.6, "r²SCAN-D4": -17.8, "LC-ωPBE-D3(BJ)": -8.4, "ωB97M-V in C-PCM": 6.2}, "energy_without_thermal_terms_by_ωB97M-V_kJ_per_mol": -71.2, "centre": "Al2", "centre's_charge": 1.33, "centre's_neighbours": [{"atoms": "Al2–As5", "group": "AsH₃, which leaves", "length_ang": 2.498, "bond_order": 0.66, "charge": -0.05}, {"atoms": "Al2–O1", "group": "OH", "length_ang": 1.75, "bond_order": 0.66, "charge": -0.98, "hydrogen_bonds_accepted": 0, "angle_from_the_leaving_atom": 125}, {"atoms": "Al2–O3", "group": "OH₂", "length_ang": 1.956, "bond_order": 0.34, "charge": -0.72, "hydrogen_bonds_accepted": 0, "angle_from_the_leaving_atom": 91}, {"atoms": "Al2–O4", "group": "OH₂", "length_ang": 2.008, "bond_order": 0.32, "charge": -0.72, "hydrogen_bonds_accepted": 0, "angle_from_the_leaving_atom": 89}, {"atoms": "Al2–O10", "group": "O(P)", "length_ang": 1.797, "bond_order": 0.5, "charge": -1.03, "hydrogen_bonds_accepted": 0, "angle_from_the_leaving_atom": 111}], "other_changing_bonds": [{"atoms": "As5–H25", "length_ang": 1.757, "bond_order": 0.56}, {"atoms": "O12–H25", "length_ang": 1.281, "bond_order": 0.36}]}, {"point": "intermediate 3", "what": "an intermediate with the bond whole, and a new group other than water on the metal", "molecules": "AlAsH₉PO₇ + 3 H₂O", "free_energy_at_25_C_kJ_per_mol": {"ωB97M-V": -68.1, "PBE0-D3(BJ)": -67.2, "r²SCAN-D4": -76.2, "LC-ωPBE-D3(BJ)": -73.9, "ωB97M-V in C-PCM": -60.4}, "energy_without_thermal_terms_by_ωB97M-V_kJ_per_mol": -140.3, "centre": "Al2", "centre's_charge": 1.43, "centre's_neighbours": [{"atoms": "Al2–As5", "group": "AsH₃, which leaves", "length_ang": 2.789, "bond_order": 0.41, "charge": 0.27}, {"atoms": "Al2–O1", "group": "OH", "length_ang": 1.736, "bond_order": 0.67, "charge": -0.97, "hydrogen_bonds_accepted": 0, "angle_from_the_leaving_atom": 90}, {"atoms": "Al2–O3", "group": "OH₂", "length_ang": 1.833, "bond_order": 0.45, "charge": -0.76, "hydrogen_bonds_accepted": 0, "angle_from_the_leaving_atom": 89}, {"atoms": "Al2–O4", "group": "OH₂", "length_ang": 1.924, "bond_order": 0.36, "charge": -0.72, "hydrogen_bonds_accepted": 0, "angle_from_the_leaving_atom": 175}, {"atoms": "Al2–O9", "group": "O(P)", "length_ang": 1.772, "bond_order": 0.52, "charge": -1.03, "hydrogen_bonds_accepted": 0, "angle_from_the_leaving_atom": 84}]}, {"point": "saddle 4", "what": "Between the two ends of its descents, Al2–As5 breaks.", "unstable_mode_per_cm": "48i", "that_mode_mostly_changes": ["Al2–As5"], "free_energy_at_25_C_kJ_per_mol": {"ωB97M-V": -73.1, "PBE0-D3(BJ)": -69.3, "r²SCAN-D4": -80.0, "LC-ωPBE-D3(BJ)": -72.0, "ωB97M-V in C-PCM": -67.8}, "energy_without_thermal_terms_by_ωB97M-V_kJ_per_mol": -135.2, "note": "By ωB97M-V, with the thermal terms, it lies under a neighbouring minimum, and so is no barrier from that side.", "centre": "Al2", "centre's_charge": 1.54, "centre's_neighbours": [{"atoms": "Al2–As5", "group": "AsH₃, which leaves", "length_ang": 3.406, "bond_order": 0.16, "charge": 0.16}, {"atoms": "Al2–O1", "group": "OH", "length_ang": 1.717, "bond_order": 0.7, "charge": -0.97, "hydrogen_bonds_accepted": 0, "angle_from_the_leaving_atom": 78}, {"atoms": "Al2–O3", "group": "OH₂", "length_ang": 1.81, "bond_order": 0.46, "charge": -0.77, "hydrogen_bonds_accepted": 0, "angle_from_the_leaving_atom": 85}, {"atoms": "Al2–O4", "group": "OH₂", "length_ang": 1.867, "bond_order": 0.4, "charge": -0.72, "hydrogen_bonds_accepted": 0, "angle_from_the_leaving_atom": 170}, {"atoms": "Al2–O9", "group": "O(P)", "length_ang": 1.755, "bond_order": 0.55, "charge": -1.03, "hydrogen_bonds_accepted": 0, "angle_from_the_leaving_atom": 74}], "other_imaginary_modes_counted_as_real_per_cm": ["10i"]}, {"point": "the products' complex", "molecules": "AlH₁₀PO₉ + AsH₃ + H₂O", "free_energy_at_25_C_kJ_per_mol": {"ωB97M-V": -114.7, "PBE0-D3(BJ)": -98.6, "r²SCAN-D4": -117.2, "LC-ωPBE-D3(BJ)": -111.5, "ωB97M-V in C-PCM": -104.6}, "energy_without_thermal_terms_by_ωB97M-V_kJ_per_mol": -184.6, "centre": "Al2", "centre's_charge": 1.46, "centre's_neighbours": [{"atoms": "Al2–As5", "group": "AsH₃, which leaves", "length_ang": 4.594, "bond_order": 0, "charge": 0.12}, {"atoms": "Al2–O1", "group": "OH", "length_ang": 1.792, "bond_order": 0.57, "charge": -1.01, "hydrogen_bonds_accepted": 0}, {"atoms": "Al2–O3", "group": "OH₂", "length_ang": 1.951, "bond_order": 0.35, "charge": -0.72, "hydrogen_bonds_accepted": 0}, {"atoms": "Al2–O4", "group": "OH₂", "length_ang": 1.962, "bond_order": 0.35, "charge": -0.73, "hydrogen_bonds_accepted": 0}, {"atoms": "Al2–O9", "group": "O(P)", "length_ang": 1.829, "bond_order": 0.47, "charge": -1.03, "hydrogen_bonds_accepted": 0}, {"atoms": "Al2–O12", "group": "OH₂", "length_ang": 1.989, "bond_order": 0.32, "charge": -0.69, "hydrogen_bonds_accepted": 0}, {"atoms": "Al2–O13", "group": "OH₂", "length_ang": 1.993, "bond_order": 0.31, "charge": -0.69, "hydrogen_bonds_accepted": 0}]}], "barrier": {"at_25_C_kJ_per_mol": {"ωB97M-V": 56.1, "PBE0-D3(BJ)": 38.8, "r²SCAN-D4": 38.7, "LC-ωPBE-D3(BJ)": 44.5, "ωB97M-V in C-PCM": 56.4}, "range_over_the_methods_kJ_per_mol": 17.7, "that_range_as_percent_of_ωB97M-V's_barrier": 32, "by_ωB97M-V_it_runs": "from intermediate 2 to saddle 3", "its_parts_by_ωB97M-V_kJ_per_mol": {"energy_in_a_vacuum": 5.2, "the_continuum": 56.3, "zero_point_energy": -11.2, "thermal_enthalpy": -3.8, "minus_T_times_entropy": 9.6}, "the_same_rise_by_the_structures'_B3LYP-D4_kJ_per_mol": 32.2}, "rates": [{"celsius": 25, "barrier_by_ωB97M-V_kJ_per_mol": 56.1, "log10_of_the_rate_per_second_with_1_mol_per_L_of_etchant": {"ωB97M-V": 3.0, "PBE0-D3(BJ)": 6.0, "r²SCAN-D4": 6.0, "LC-ωPBE-D3(BJ)": 5.0, "ωB97M-V in C-PCM": 2.9}}, {"celsius": 80, "barrier_by_ωB97M-V_kJ_per_mol": 57.6, "log10_of_the_rate_per_second_with_1_mol_per_L_of_etchant": {"ωB97M-V": 4.3, "PBE0-D3(BJ)": 6.9, "r²SCAN-D4": 6.9, "LC-ωPBE-D3(BJ)": 6.1, "ωB97M-V in C-PCM": 4.3}}, {"celsius": 160, "barrier_by_ωB97M-V_kJ_per_mol": 60.0, "log10_of_the_rate_per_second_with_1_mol_per_L_of_etchant": {"ωB97M-V": 5.7, "PBE0-D3(BJ)": 7.8, "r²SCAN-D4": 7.8, "LC-ωPBE-D3(BJ)": 7.1, "ωB97M-V in C-PCM": 5.7}}], "another_path": {"mechanism": "direct: no adduct of the new group was found to lie on the path", "points": ["the reactants' complex", {"point": "saddle 5", "what": "Between the two ends of its descents, H22 moves from O10 to As5 and H23 moves from O11 to O9.", "unstable_mode_per_cm": "1184i", "that_mode_mostly_changes": ["O10–H22", "As5–H22"], "free_energy_at_25_C_kJ_per_mol": {"ωB97M-V": 23.5, "PBE0-D3(BJ)": 17.3, "r²SCAN-D4": 4.0, "LC-ωPBE-D3(BJ)": 13.0, "ωB97M-V in C-PCM": 25.7}, "energy_without_thermal_terms_by_ωB97M-V_kJ_per_mol": -39.8, "centre": "Al2", "centre's_charge": 1.32, "centre's_neighbours": [{"atoms": "Al2–As5", "group": "AsH₃, which leaves", "length_ang": 2.575, "bond_order": 0.58, "charge": -0.07}, {"atoms": "Al2–O1", "group": "OH₂", "length_ang": 2.007, "bond_order": 0.32, "charge": -0.69, "hydrogen_bonds_accepted": 0, "angle_from_the_leaving_atom": 175}, {"atoms": "Al2–O3", "group": "OH₂", "length_ang": 2.002, "bond_order": 0.33, "charge": -0.7, "hydrogen_bonds_accepted": 0, "angle_from_the_leaving_atom": 94}, {"atoms": "Al2–O4", "group": "OH₂", "length_ang": 2.004, "bond_order": 0.33, "charge": -0.7, "hydrogen_bonds_accepted": 0, "angle_from_the_leaving_atom": 90}, {"atoms": "Al2–O11", "group": "OH", "length_ang": 1.824, "bond_order": 0.49, "charge": -0.91, "hydrogen_bonds_accepted": 1, "angle_from_the_leaving_atom": 93}, {"atoms": "Al2–O12", "group": "OH", "length_ang": 1.824, "bond_order": 0.5, "charge": -0.91, "hydrogen_bonds_accepted": 1, "angle_from_the_leaving_atom": 90}], "other_changing_bonds": [{"atoms": "As5–H22", "length_ang": 1.749, "bond_order": 0.57}, {"atoms": "O9–H23", "length_ang": 1.044, "bond_order": 0.63}, {"atoms": "O10–H22", "length_ang": 1.284, "bond_order": 0.35}, {"atoms": "O11–H23", "length_ang": 1.487, "bond_order": 0.21}]}, {"point": "intermediate 4", "what": "an intermediate with the bond whole, and no new group other than water on the metal", "molecules": "AlAsH₁₁O₅⁺ + H₂PO₄⁻ + H₂O", "free_energy_at_25_C_kJ_per_mol": {"ωB97M-V": -43.7, "PBE0-D3(BJ)": -35.4, "r²SCAN-D4": -50.1, "LC-ωPBE-D3(BJ)": -48.8, "ωB97M-V in C-PCM": -34.6}, "energy_without_thermal_terms_by_ωB97M-V_kJ_per_mol": -111.2, "centre": "Al2", "centre's_charge": 1.39, "centre's_neighbours": [{"atoms": "Al2–As5", "group": "AsH₃, which leaves", "length_ang": 2.787, "bond_order": 0.38, "charge": 0.26}, {"atoms": "Al2–O1", "group": "OH₂", "length_ang": 1.97, "bond_order": 0.33, "charge": -0.69, "hydrogen_bonds_accepted": 0, "angle_from_the_leaving_atom": 173}, {"atoms": "Al2–O3", "group": "OH₂", "length_ang": 1.959, "bond_order": 0.35, "charge": -0.71, "hydrogen_bonds_accepted": 0, "angle_from_the_leaving_atom": 88}, {"atoms": "Al2–O4", "group": "OH", "length_ang": 1.808, "bond_order": 0.53, "charge": -0.94, "hydrogen_bonds_accepted": 1, "angle_from_the_leaving_atom": 88}, {"atoms": "Al2–O11", "group": "OH", "length_ang": 1.811, "bond_order": 0.52, "charge": -0.91, "hydrogen_bonds_accepted": 1, "angle_from_the_leaving_atom": 91}, {"atoms": "Al2–O12", "group": "OH₂", "length_ang": 1.927, "bond_order": 0.38, "charge": -0.74, "hydrogen_bonds_accepted": 0, "angle_from_the_leaving_atom": 84}]}, {"point": "saddle 6", "what": "Between the two ends of its descents, Al2–O6 forms, Al2–As5 breaks and H21 moves from O8 to O4.", "unstable_mode_per_cm": "92i", "that_mode_mostly_changes": ["Al2–O6"], "free_energy_at_25_C_kJ_per_mol": {"ωB97M-V": -11.3, "PBE0-D3(BJ)": -15.7, "r²SCAN-D4": -23.9, "LC-ωPBE-D3(BJ)": -18.6, "ωB97M-V in C-PCM": -9.7}, "energy_without_thermal_terms_by_ωB97M-V_kJ_per_mol": -76.1, "centre": "Al2", "centre's_charge": 1.39, "centre's_neighbours": [{"atoms": "Al2–As5", "group": "AsH₃, which leaves", "length_ang": 2.608, "bond_order": 0.52, "charge": 0.31}, {"atoms": "Al2–O1", "group": "OH", "length_ang": 1.756, "bond_order": 0.59, "charge": -0.93, "hydrogen_bonds_accepted": 1, "angle_from_the_leaving_atom": 95}, {"atoms": "Al2–O3", "group": "OH", "length_ang": 1.749, "bond_order": 0.63, "charge": -0.93, "hydrogen_bonds_accepted": 1, "angle_from_the_leaving_atom": 99}, {"atoms": "Al2–O4", "group": "OH", "length_ang": 1.761, "bond_order": 0.57, "charge": -0.91, "hydrogen_bonds_accepted": 1, "angle_from_the_leaving_atom": 96}, {"atoms": "Al2–O6", "group": "OH(P)", "length_ang": 2.521, "bond_order": 0.16, "charge": -0.84, "hydrogen_bonds_accepted": 0, "angle_from_the_leaving_atom": 179}], "other_changing_bonds": [{"atoms": "O4–H21", "length_ang": 1.446, "bond_order": 0.23}, {"atoms": "O8–H21", "length_ang": 1.056, "bond_order": 0.6}]}, "the products' complex"], "barrier_at_25_C_kJ_per_mol": {"ωB97M-V": 41.8, "PBE0-D3(BJ)": 41.2, "r²SCAN-D4": 34.2, "LC-ωPBE-D3(BJ)": 33.4, "ωB97M-V in C-PCM": 43.3}}, "net_reaction": {"about": "That bond's reaction with the neutral reagent, between separate molecules in the continuum with no explicit water, each at 1 mol/L but for water, which is pure. Against eight measured equilibria, ωB97M-V's net reactions are 28 kJ/mol (109%) too favourable for the four in which HF replaces a borate's OH, and 6 (47%) off on average for the rest.", "smiles": "O=P(O)(O)O + [OH][Al]([OH])(<-[OH2])[AsH2] >> O=P(O)(O)[O][Al]([OH])([OH])<-[OH2] + [AsH3]", "free_energy_at_25_C_kJ_per_mol": {"ωB97M-V": -123.5, "PBE0-D3(BJ)": -113.9, "r²SCAN-D4": -124.7, "LC-ωPBE-D3(BJ)": -118.6, "CCSD(T)": -123.7, "ωB97M-V in C-PCM": -127.7}, "energy_without_thermal_terms_by_ωB97M-V_kJ_per_mol": -130.4}, "other_saddles_or_held_points": {"about": "These are the structures' own B3LYP-D4 energies, with no thermal terms, above the reactants' complex. None is on the paths above.", "list": [{"between": ["the products' complex", "an intermediate with the bond whole, and a new group other than water on the metal"], "is_a_saddle": true, "energy_kJ_per_mol": -11.0, "changing_bonds_ang": ["Al–As 2.98"]}, {"between": ["intermediate 4", "an intermediate with the bond whole, and a new group other than water on the metal"], "is_a_saddle": true, "energy_kJ_per_mol": 9.9, "changing_bonds_ang": ["Al–O 2.52", "O–H 1.45", "O–H 1.06"]}, {"between": ["intermediate 4", "intermediate 3"], "is_a_saddle": true, "energy_kJ_per_mol": 21.9, "changing_bonds_ang": ["Al–O 2.77"]}, {"between": ["the products' complex", "intermediate 2"], "is_a_saddle": true, "energy_kJ_per_mol": 41.2, "changing_bonds_ang": ["Al–As 3.16", "As–H 2.36"]}, {"between": ["the reactants' complex", "intermediate 2"], "is_a_saddle": true, "energy_kJ_per_mol": 45.6, "changing_bonds_ang": ["Al–O 2.72"]}]}, "starts_in_the_search": 8448, "series": ["Al(OH)₂(H₂O) bound to an element of group V, in which what changes is the group that leaves", "M(OH)₂(H₂O)–AsH₂, in which what changes is the element M", "Al(OH)₂(H₂O)–AsH₂ with each etchant"], "structures_ang": {"the separate cluster": ["O 0.458 1.807 -0.944", "Al -0.248 0.541 0.032", "O -1.891 0.882 0.514", "O -0.658 -0.780 -1.293", "As 1.225 -0.371 1.772", "H 1.418 1.811 -1.053", "H -2.032 1.313 1.367", "H 0.033 -1.028 -1.933", "H -1.110 -1.601 -1.029", "H 2.277 -0.845 0.769", "H 0.527 -1.729 1.798"], "the reactants' complex": ["O 0.706 -1.788 0.419", "Al 1.573 -0.301 -0.490", "O 1.684 0.533 1.078", "O 0.023 0.120 -1.429", "As 3.300 -1.747 -1.499", "O -1.571 -1.152 1.481", "P -1.680 0.216 2.134", "O -0.267 0.629 2.718", "O -2.585 0.106 3.457", "O -2.296 1.306 1.308", "O -0.946 2.412 -0.720", "O -2.091 -1.418 -1.147", "O 2.409 1.332 -1.370", "H 0.584 -2.597 -0.103", "H 2.143 1.383 1.100", "H -0.772 -0.499 -1.378", "H -0.343 1.052 -1.257", "H 2.326 -2.849 -1.911", "H 3.269 -1.089 -2.877", "H -2.087 -1.337 -0.159", "H 0.516 0.582 2.049", "H -2.333 -0.622 4.050", "H -1.483 2.057 0.043", "H -1.583 2.828 -1.320", "H -2.900 -0.972 -1.444", "H -0.178 -1.586 0.877", "H 2.654 1.226 -2.305", "H 1.928 2.176 -1.307"], "saddle 1": ["O -1.744 1.323 0.002", "Al -0.011 0.615 0.006", "O 0.772 1.468 1.336", "O -0.550 -1.063 0.564", "As 0.747 0.764 -2.306", "O 1.176 -2.146 2.031", "P 2.457 -1.374 1.741", "O 2.275 -0.748 0.262", "O 2.499 -0.027 2.591", "O 3.739 -2.114 1.911", "O 2.034 -2.482 -1.723", "O -2.782 2.413 -2.123", "O -3.144 -0.630 1.227", "H -2.137 1.761 -0.823", "H 0.204 2.034 1.877", "H -1.481 -1.127 0.893", "H 0.091 -1.583 1.206", "H 2.115 1.343 -1.964", "H 0.135 2.139 -2.560", "H -3.130 3.305 -1.959", "H 2.217 -1.429 -0.473", "H 1.825 0.638 2.230", "H 2.883 -2.771 -2.093", "H 1.619 -1.963 -2.434", "H -2.083 2.538 -2.787", "H -2.444 0.767 0.430", "H -3.867 -1.102 0.782", "H -3.416 -0.550 2.156"], "intermediate 1": ["O -0.829 1.597 -1.020", "Al -0.772 -0.309 -0.577", "O -0.540 2.282 2.149", "O 0.444 -0.656 -2.072", "As -2.911 -0.799 -1.804", "O 1.301 2.483 0.120", "P 2.099 1.177 0.029", "O 3.161 0.989 1.066", "O 2.461 0.810 -1.403", "O 0.890 0.044 0.401", "O 1.316 -2.070 1.927", "O -0.623 -2.172 0.040", "O -1.607 0.114 1.128", "H -0.904 1.801 -1.966", "H 0.195 2.432 1.499", "H 0.078 -0.496 -2.957", "H 1.298 -0.104 -1.976", "H -2.451 -2.101 -2.459", "H -2.590 0.028 -3.050", "H -0.041 2.128 -0.654", "H -0.104 2.139 3.002", "H 1.172 -0.656 1.054", "H 1.097 -2.038 2.872", "H 2.168 -2.532 1.866", "H -1.239 0.939 1.586", "H -0.540 -2.846 -0.654", "H 0.049 -2.379 0.737", "H -2.574 0.192 1.116"], "saddle 2": ["O -2.749 -0.064 -1.147", "Al -0.842 -0.197 -0.522", "O -1.392 1.072 0.860", "O -0.505 1.425 -1.593", "As -0.153 -1.778 -2.404", "O 1.689 2.224 -0.554", "P 2.102 1.089 0.349", "O 2.289 1.363 1.809", "O 3.494 0.456 -0.152", "O 1.040 -0.089 0.140", "O -1.220 -1.594 0.610", "O 1.089 -2.135 1.390", "O -0.046 0.962 3.093", "H -2.905 -0.572 -1.963", "H -0.908 1.018 1.749", "H 0.366 1.862 -1.299", "H -0.416 1.225 -2.540", "H -0.106 -0.786 -3.569", "H -1.547 -2.275 -2.797", "H -3.113 0.824 -1.305", "H -1.441 2.012 0.624", "H 1.227 -1.081 0.761", "H -1.845 -1.403 1.324", "H 0.069 -2.129 1.178", "H 3.527 0.287 -1.109", "H -0.052 0.068 3.467", "H 1.480 -2.865 0.884", "H 0.866 1.083 2.715"], "intermediate 2": ["O 0.128 -2.274 0.565", "Al 0.838 -0.545 0.006", "O -2.443 -2.703 0.746", "O 1.491 1.207 -0.651", "As 3.138 -1.214 0.890", "O -0.807 -0.159 -0.697", "P -2.105 0.586 -0.302", "O -2.459 1.550 -1.553", "O -3.282 -0.344 -0.184", "O -1.826 1.466 0.917", "O 1.268 -1.336 -1.778", "O 0.069 3.264 0.187", "O 0.328 0.260 1.731", "H 0.579 -2.744 1.282", "H -2.723 -3.405 0.138", "H 2.418 1.376 -0.418", "H 0.971 2.028 -0.377", "H 3.527 0.160 1.438", "H 3.921 -0.994 -0.406", "H 0.743 -1.008 -2.528", "H -2.831 -1.859 0.378", "H -0.866 -2.450 0.643", "H 2.201 -1.300 -2.049", "H -1.778 2.223 -1.721", "H -0.509 0.813 1.609", "H -0.273 3.844 -0.510", "H -0.711 2.731 0.495", "H 0.995 0.825 2.153"], "saddle 3": ["O -2.139 -2.908 -0.341", "Al -1.037 -1.568 -0.110", "O -0.152 -2.518 1.353", "O -1.924 -0.413 -1.493", "As 1.136 -1.291 -1.310", "O -1.762 2.012 2.121", "P -0.866 1.280 1.002", "O 0.560 1.452 1.481", "O -1.185 1.855 -0.368", "O -1.301 -0.213 1.040", "O 0.714 2.814 -2.021", "O 2.339 1.355 -0.487", "O 1.586 -0.885 2.430", "H -2.798 -2.808 -1.039", "H 0.264 -3.369 1.140", "H -1.691 -0.565 -2.423", "H -1.709 0.544 -1.279", "H 2.024 -2.495 -1.111", "H 0.945 -1.393 -2.804", "H -2.713 2.014 1.921", "H 1.579 -0.867 3.399", "H 0.545 -1.952 1.822", "H 0.773 3.777 -1.933", "H -0.028 2.538 -1.419", "H 1.967 0.205 -0.909", "H 1.891 1.972 -1.135", "H 1.749 1.429 0.324", "H 1.232 -0.002 2.147"], "intermediate 3": ["O 2.858 -0.364 -1.632", "Al 1.267 -0.240 -0.949", "O 0.754 -1.339 0.424", "O 0.489 -1.391 -2.281", "As 2.223 1.584 0.932", "O -1.897 -0.432 -1.905", "P -1.500 0.969 -1.450", "O -2.212 1.513 -0.249", "O 0.057 1.012 -1.282", "O -1.814 2.013 -2.640", "O -1.633 -2.316 0.051", "O 0.473 -0.491 2.840", "O -1.514 1.251 2.333", "H 3.594 0.091 -1.204", "H -0.131 -1.817 0.280", "H -0.505 -1.214 -2.302", "H 0.126 -1.204 3.397", "H 3.210 1.250 2.028", "H 1.238 2.357 1.775", "H -1.681 -3.195 -0.357", "H 0.720 -1.004 1.389", "H -0.289 0.139 2.705", "H -1.877 -1.678 -0.667", "H -1.750 1.319 1.368", "H -1.458 1.738 -3.502", "H 2.967 2.773 0.364", "H 0.631 -2.351 -2.242", "H -2.345 1.028 2.779"], "saddle 4": ["O 2.880 -0.284 -1.384", "Al 1.199 -0.429 -1.065", "O 0.734 -1.445 0.359", "O 0.407 -1.449 -2.414", "As 2.193 1.835 1.277", "O -1.876 -0.385 -1.956", "P -1.446 0.975 -1.412", "O -2.158 1.469 -0.192", "O 0.113 0.941 -1.216", "O -1.694 2.098 -2.540", "O -1.689 -2.307 0.016", "O 0.492 -0.712 2.793", "O -1.553 0.981 2.387", "H 3.221 -0.686 -2.195", "H -0.185 -1.877 0.250", "H -0.584 -1.194 -2.414", "H -0.253 -0.055 2.692", "H 2.981 3.060 0.828", "H 2.863 1.785 2.646", "H -1.769 -3.190 -0.376", "H 0.753 -1.109 1.329", "H 1.229 -0.215 3.180", "H -1.918 -1.674 -0.710", "H -1.752 1.132 1.425", "H -1.315 1.876 -3.407", "H 1.011 2.654 1.777", "H 0.489 -2.417 -2.435", "H -2.372 0.622 2.759"], "the products' complex": ["O 2.948 -0.417 -0.335", "Al 1.202 -0.363 0.061", "O 0.969 -2.180 -0.611", "O 0.663 0.398 -1.665", "As -0.934 3.677 -0.408", "O -2.663 -1.639 0.125", "P -1.957 -0.310 0.005", "O -2.821 0.682 0.953", "O -0.538 -0.350 0.628", "O -1.880 0.287 -1.393", "O -0.954 -3.645 0.377", "O 1.348 1.479 0.797", "O 1.638 -1.056 1.878", "H 3.288 0.309 -0.872", "H 0.277 -2.793 -0.203", "H 1.000 -0.059 -2.451", "H 2.194 1.926 0.633", "H -2.444 3.639 -0.221", "H -1.011 3.691 -1.927", "H -0.841 -3.843 1.319", "H 1.777 -2.693 -0.763", "H 0.645 2.120 0.535", "H -1.654 -2.930 0.336", "H 0.969 -1.616 2.307", "H -0.357 0.405 -1.726", "H -0.845 5.191 -0.279", "H -2.511 1.602 0.923", "H 2.490 -1.512 1.977"], "saddle 5": ["O 0.910 0.889 -2.400", "Al 0.334 0.170 -0.616", "O 2.215 0.617 -0.097", "O 1.126 -1.564 -1.234", "As -0.211 -0.893 1.665", "O -2.361 2.106 1.279", "P -3.486 0.996 1.164", "O -4.825 1.587 1.456", "O -3.445 0.481 -0.334", "O -3.109 -0.173 2.108", "O -1.267 -0.312 -1.346", "O -0.202 1.797 0.011", "O 3.339 -1.808 0.311", "H 0.198 1.226 -2.968", "H 2.785 -0.144 0.179", "H 1.329 -1.615 -2.182", "H 1.938 -1.866 -0.754", "H 0.696 -0.484 2.806", "H 0.044 -2.383 1.737", "H 1.624 1.548 -2.422", "H 2.259 1.280 0.611", "H -1.883 -0.548 2.048", "H -2.532 0.144 -0.711", "H -1.355 -1.239 -1.605", "H -1.473 1.947 0.751", "H -0.117 2.536 -0.607", "H 4.215 -2.055 -0.027", "H 3.256 -2.242 1.175"], "intermediate 4": ["O 0.982 1.072 -2.336", "Al 0.640 -0.012 -0.727", "O 2.456 0.464 -0.166", "O 1.356 -1.544 -1.367", "As 0.310 -1.308 1.718", "O -1.943 1.733 1.652", "P -3.228 1.013 1.309", "O -3.883 1.936 0.140", "O -2.918 -0.374 0.606", "O -4.217 0.783 2.405", "O -1.096 -0.295 -1.159", "O 0.161 1.567 0.268", "O 3.701 -1.865 -0.236", "H 0.226 1.536 -2.733", "H 3.102 -0.298 -0.093", "H 0.735 -2.263 -1.538", "H 2.846 -1.973 -0.746", "H -0.240 -0.691 2.985", "H 1.526 -1.961 2.341", "H 1.733 1.688 -2.350", "H 2.548 1.017 0.626", "H -0.571 -2.537 1.712", "H -2.172 -0.339 -0.112", "H -1.250 -1.039 -1.756", "H -0.716 1.615 0.815", "H 0.249 2.411 -0.203", "H 4.410 -1.948 -0.890", "H -4.748 1.614 -0.164"], "saddle 6": ["O -1.538 -0.914 0.052", "Al -0.608 0.265 -0.858", "O -1.261 1.845 -1.225", "O 1.144 0.083 -0.854", "As -0.983 -0.871 -3.175", "O -0.244 1.322 1.402", "P 1.068 1.092 2.277", "O 2.222 0.931 1.230", "O 0.835 -0.294 2.979", "O 1.324 2.153 3.275", "O -1.007 3.657 0.676", "O 1.899 -2.569 -0.750", "O 0.233 -2.311 1.446", "H -2.158 -0.568 0.710", "H -1.600 1.992 -2.118", "H 1.471 -0.843 -0.944", "H 2.826 -2.690 -0.495", "H -0.652 -2.336 -3.293", "H -2.367 -0.885 -3.768", "H -0.516 2.298 1.264", "H 1.849 0.575 0.308", "H 0.633 -1.096 2.388", "H -1.225 3.160 -0.160", "H -1.857 3.934 1.050", "H 1.390 -2.626 0.092", "H -0.213 -0.351 -4.360", "H -0.514 -1.886 0.929", "H -0.148 -3.067 1.919"]}, "run_times": ["search by a learned potential (OrbMol-v2) plus a model of solvation (28 atoms): 687 s on 32 vCPUs (AMD EPYC).", "convergence of saddles, with the descents to their ends, by B3LYP-D4 in C-PCM water, in PySCF, 18 runs (28 atoms): 473 to 1,818 s each on 16 vCPUs (AMD EPYC, Intel Xeon).", "relaxation of the lowest candidates by B3LYP-D4 in C-PCM water, in PySCF, 13 runs (28 atoms): 222 to 819 s each on 16 vCPUs (AMD EPYC, Intel Xeon).", "search by a learned potential (OrbMol-v2) plus a model of solvation, 6 runs (11 to 28 atoms): 92 to 4,314 s each on 16 vCPUs (AMD EPYC, Intel Xeon).", "vibrations by B3LYP-D4 in C-PCM water, in PySCF, 18 runs (28 atoms): 719 to 1,001 s each on 32 vCPUs (AMD EPYC, Intel Xeon).", "def2-TZVPD single points in PySCF, in four functionals in SMD water, and in ωB97M-V also in C-PCM and a vacuum, 23 runs (28 atoms): 607 to 1,084 s each on 8 vCPUs (AMD EPYC, Intel Xeon).", "relaxation of the lowest candidates by B3LYP-D4 in C-PCM water, in PySCF, 5 runs (4 to 17 atoms): 17 to 276 s each on 4 vCPUs (AMD EPYC, Intel Xeon).", "vibrations by B3LYP-D4 in C-PCM water, in PySCF, 3 runs (4 to 11 atoms): 12 to 199 s each on 4 vCPUs (AMD EPYC, Intel Xeon).", "vibrations by B3LYP-D4 in C-PCM water, in PySCF, 3 runs (15 to 17 atoms): 205 to 213 s each on 16 vCPUs (AMD EPYC).", "def2-TZVPD single points in PySCF, in four functionals in SMD water, and in ωB97M-V also in C-PCM and a vacuum, 6 runs (4 to 17 atoms): 29 to 301 s each on 4 vCPUs (AMD EPYC, Intel Xeon).", "search by a learned potential (OrbMol-v2) plus a model of solvation, 2 runs (4 to 8 atoms): 15 to 161 s each on 4 vCPUs (AMD EPYC).", "relaxation of the lowest candidates by B3LYP-D4 in C-PCM water, in PySCF (15 atoms): 295 s on 8 vCPUs (AMD EPYC)."]}